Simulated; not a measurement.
{"formula": "MoS2", "space_group": "P6_3/mmc", "property": "infrared spectrum", "method": {"name": "r²SCAN+rVV10, from the harmonic vibrations at Γ and the Born charges, with the response to a field in r²SCAN", "program": "dft", "known_error": "In our tests of r²SCAN on 200 measured infrared and Raman lines of 41 crystals, half of the frequencies were within 1.6% and nine in ten within 7%, soft ones worst, but no intensity was compared with a measurement."}, "notes": ["Only a few kinds of bond are examined in naming a mode's motion, so it may also stretch others.", "The lines are at their harmonic, transverse frequencies, and a negative one is imaginary. Stability away from Γ wasn't calculated. Intensities are areas, averaged over directions and for a mole of the formula as it's written. A relative one has the largest as 100, and is null where symmetry forbids the line. Brackets give the direction of the field that is absorbed. Only the main shares of the kinetic energy are given.", "The remaining notes are on the crystal's structure and ground state.", "A crystal with this formula and space group has been made, but this one began from another, predicted structure, and needn't have the same arrangement of atoms.", "The gap in r²SCAN+rVV10 is typically 20 to 30% too narrow, by our tests."], "caution": "Some of these results are doubtful; see the notes after them.", "structure": {"cell": {"a": 3.171, "c": 13.567}, "sites": [["Mo", "2c", "1/3", "2/3", 0.25], ["S", "4e", 0, 0, 0.1353]], "relaxed_in": "r²SCAN+rVV10", "starting_structure": "a calculated one from the Alexandria database"}, "values": {"infrared_active_lines": 2, "strongest_line_cm-1": 385, "its_intensity_km_per_mol": 37.7, "total_intensity_km_per_mol": 39.8, "highest_polar_longitudinal_frequency_cm-1": 472, "lines": [{"frequency_cm-1": -20, "symmetry": "E2g", "relative_intensity": null, "raman_active": true, "kinetic_energy": "Mo 60%, S 40%"}, {"frequency_cm-1": 44, "symmetry": "B1g", "relative_intensity": null, "raman_active": false, "kinetic_energy": "Mo 61%, S 39%"}, {"frequency_cm-1": 284, "symmetry": "E1g", "relative_intensity": null, "raman_active": true, "kinetic_energy": "S 100%"}, {"frequency_cm-1": 285, "symmetry": "E2u", "relative_intensity": null, "raman_active": false, "kinetic_energy": "S 100%"}, {"frequency_cm-1": 385, "symmetry": "E2g", "relative_intensity": null, "raman_active": true, "kinetic_energy": "S 60%, Mo 40%", "motion": "stretches Mo–S"}, {"frequency_cm-1": 385, "symmetry": "E1u (⊥ c)", "relative_intensity": 100, "raman_active": false, "kinetic_energy": "S 60%, Mo 40%", "motion": "stretches Mo–S"}, {"frequency_cm-1": 410, "symmetry": "B2u", "relative_intensity": null, "raman_active": false, "kinetic_energy": "S 100%"}, {"frequency_cm-1": 414, "symmetry": "A1g", "relative_intensity": null, "raman_active": true, "kinetic_energy": "S 100%"}, {"frequency_cm-1": 471, "symmetry": "A2u (∥ c)", "relative_intensity": 6, "raman_active": false, "kinetic_energy": "S 60%, Mo 40%", "motion": "stretches Mo–S"}, {"frequency_cm-1": 474, "symmetry": "B1g", "relative_intensity": null, "raman_active": false, "kinetic_energy": "S 61%, Mo 39%", "motion": "stretches Mo–S"}]}, "ground_state": {"method": "r²SCAN+rVV10", "program": "dft", "energy_above_hull_meV_per_atom": 24, "magnetic_order": "none"}, "notes_on_the_results": {"notes": ["By symmetry, the optical modes are A1g + E1g + 2E2g, seen in Raman spectra alone; A2u + E1u, seen in infrared spectra alone; and 2B1g + B2u + E2u, seen in neither.", "The Born charges, as means over directions and each element's atoms, are −0.67 for Mo and 0.34 for S. A line's dipole needn't follow from the mean Born charges, since their principal values run from −0.86 to −0.29 for Mo.", "The lowest vibration at Γ, at 20i cm⁻¹, is too near zero to tell whether the crystal would distort.", "The remaining notes are on the crystal's structure and ground state.", "The crystal lies 24 meV per atom above another structure of this formula, a measured one (COD 1531960) in space group P6_3/mmc too but with its atoms arranged differently."]}, "run_times": {"this_property": ["r²SCAN+rVV10 finite-difference Γ-point phonons with their ground state (6 atoms, 162 k-points): 12 s on 16 vCPUs (AMD EPYC).", "r²SCAN DFPT permittivity and Born charges with their ground state (6 atoms, 162 k-points, further k-points of its own for the field's response): 18 s on 4 vCPUs (AMD EPYC).", "Together these used 4.4 vCPU-minutes."]}}